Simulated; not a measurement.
{"formula": "SbAsTe3", "space_group": "C2/m", "property": "quasiparticle band gap", "method": {"name": "G₀W₀ from HSE06, without phonons or spin–orbit coupling, but for the values that name the coupling", "program": "dft", "known_error": "In our tests on six crystals whose gaps in r²SCAN are too narrow to start from, G₀W₀ from HSE06 without spin–orbit coupling was 0.1 to 0.5 eV wider than the measured gap."}, "notes": ["For the gap with spin–orbit coupling, each band edge is moved as the coupling moves it in r²SCAN.", "The DFT code gives the quasiparticle levels, and our own scripts extrapolate them in plane waves and k-points and interpolate them onto a denser mesh of k-points.", "Coordinates of k are in the reciprocal axes of the conventional cell.", "The remaining notes are on the crystal's structure and ground state.", "The ground state's two gaps alone don't show whether spin–orbit coupling has inverted the bands."], "structure": {"cell": {"a": 14.746, "b": 4.151, "c": 10.344, "beta": 96.66}, "sites": [["Sb", "4i", 0.1984, 0, 0.1413], ["As", "4i", 0.3795, 0, 0.5556], ["Te", "4i", 0.0323, 0, 0.3021], ["Te", "4i", 0.2201, 0, 0.6518], ["Te", "4i", 0.381, 0, 0.0456]], "relaxed_in": "r²SCAN+rVV10", "starting_structure": "a calculated one, made by putting other elements into a structure from the Materials Project or the Crystallography Open Database and relaxing it with the learned potential PET-OMat"}, "values": {"band_gap_eV": 0.56, "gap_type": "indirect", "valence_top_at": "near k = (0.41, 0, −0.45)", "conduction_bottom_at": "zone-boundary point k = (1, 0, 0)", "least_direct_gap_eV": 0.67, "least_direct_gap_at": "near k = (0.05, 0, 0.29)", "numerical_error_eV": 0.06, "quasiparticle_weight_at_valence_top": 0.77, "quasiparticle_weight_at_conduction_bottom": 0.78, "gap_between_the_same_states_in_HSE06_eV": 0.48, "gap_between_the_same_states_with_bare_exchange_eV": 3.4, "band_gap_with_spin_orbit_eV": 0.46, "least_direct_gap_with_spin_orbit_eV": 0.55}, "ground_state": {"method": "r²SCAN+rVV10", "program": "dft", "energy_above_hull_meV_per_atom": 16, "band_gap_eV": 0.26, "band_gap_with_spin_orbit_eV": 0.15, "magnetic_order": "none"}, "notes_on_the_results": {"notes": ["On 48 k-points, with the screening and the empty bands cut off at 100 eV, G₀W₀'s gap is an unconverged 0.46 eV. Extrapolating the mesh, from 24 and 48 points, changes that by +0.01 eV. Extrapolating the basis, by runs with harder PAW files and cutoffs of up to 260 eV on a coarser mesh, and by a remainder that is fitted to higher cutoffs in small cells, changes it by +0.09 eV. An edge lies between the mesh's points, where the correction is interpolated. The numerical error is about ±0.06 eV, mostly from the basis.", "With the coupling, r²SCAN's least direct gap is 0.31 eV. Its bands are taken not to be inverted, since the states on the gap's two sides don't exchange their weights on the elements.", "The remaining notes are on the crystal's structure and ground state.", "Another structure of this formula, one from Alexandria in space group Pnma, lies 6 meV per atom below the crystal."]}, "run_times": {"this_property": ["G₀W₀@HSE06 quasiparticle energies with their ground state, 4 runs (10 atoms): from 25 s (4 k-points, 852 bands, 105 eV screening cutoff) to 2.3 min (24 k-points, 792 bands, 100 eV screening cutoff) on 16 vCPUs, summing to 4.4 min.", "G₀W₀@HSE06 quasiparticle energies with their ground state (10 atoms, 4 k-points, 792 bands, 100 eV screening cutoff): 37 s on 4 vCPUs (AMD EPYC).", "G₀W₀@HSE06 quasiparticle energies with their ground state, 2 runs (10 atoms): 47 s (48 k-points, 792 bands, 100 eV screening cutoff) and 69 s (4 k-points, 3,078 bands, 260 eV screening cutoff) on 60 vCPUs (AMD EPYC).", "r²SCAN+rVV10 single point with band energies, 3 runs (10 atoms, 96 k-points): from 10 s (bands at 3 k-points) to 15 s (bands at 7 k-points) on 4 vCPUs, summing to 39 s.", "r²SCAN single point, 2 runs (10 atoms): 13 s (36 k-points) and 13 s (120 k-points) on 4 vCPUs.", "r²SCAN single point with band energies, 7 runs (10 atoms): from 7 s (60 k-points, bands at 9 k-points) to 57 s (96 k-points, bands at 57 k-points) on 4 vCPUs, summing to 2.5 min.", "r²SCAN+SOC single point with band energies (10 atoms, 60 k-points, with a search for the band edges over many further k-points): 1.7 min on 4 vCPUs (Intel Xeon Platinum 8488C).", "r²SCAN+SOC single point with band energies (10 atoms, 60 k-points, bands at 9 k-points): 11 s on 16 vCPUs (AMD EPYC).", "Together these used 3.6 vCPU-hours."]}}